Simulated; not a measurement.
{"formula": "ScRhIn2", "space_group": "Cmcm", "property": "optical response and colour of a metal", "method": {"name": "r²SCAN", "program": "dft", "known_error": "In our tests on 21 metals, its reflectance near 633 nm missed the measured one by 4 percentage points in the median, but by 19 to 28 in copper, TiN and AuAl₂, and in an earlier test by 38 in VN."}, "notes": ["The spectrum is that of independent particles, without local fields or spin–orbit coupling. The free electrons' damping isn't calculated, but taken as 0.1 eV. The transitions between bands are smeared by 0.1 eV, and their lifetimes, which would smooth peaks and dips, are left out.", "A reflectance is a flat surface's at normal incidence, and the colour is that of its mirror reflection in daylight. They and ε are means over polarisations. The film is free-standing and has that mean ε, and the sunlight is AM1.5G. The sphere is far smaller than the wavelength, and a value for a range is a mean over photon energy.", "The lowest plasmon is taken as the first energy at which ε₁ rises through zero with an ε₂ under 2, or under 5 if that zero is sharp. The strongest peak of energy loss can lie far higher. Over 8 eV ε₁ often grazes zero, so the plasmon can be many eV wide, and another zero could have counted. Its energy hasn't been tested against measurement."], "structure": {"cell": {"a": 3.716, "b": 10.033, "c": 8.664}, "sites": [["Sc", "4c", 0, 0.0712, 0.25], ["Rh", "4c", 0, 0.7638, 0.25], ["In", "8f", 0, 0.3606, 0.0455]], "relaxed_in": "r²SCAN", "starting_structure": "a calculated one from the Alexandria database"}, "values": {"unscreened_plasma_energy_of_free_electrons_eV": 4.32, "least_unscreened_plasma_energy_over_polarisations_eV": 4.04, "polarisation_of_plasmon_and_onset": "along c", "lowest_plasmon_eV": 12.4, "interband_onset_eV": null, "reflectance_percent": {"450 nm": 56, "550 nm": 55, "633 nm": 54, "650 nm": 55}, "permittivity_at_633_nm": {"ε1": 3.7, "ε2": 24}, "interband_ε2": {"0.5 eV": 47, "0.75 eV": 22, "1 eV": 15, "1.25 eV": 18, "1.5 eV": 21, "2 eV": 23, "3 eV": 15, "5 eV": 7.2}, "colour_CIELAB": {"L*": 79, "a*": -1, "b*": -1, "C*": 1}, "sunlight_absorbed_by_an_opaque_piece_percent": 44, "daylight_through_a_10_nm_film_percent": 19, "width_of_hyperbolic_range_eV": 0.0, "absorption_of_a_small_sphere_in_water_um2_per_um3": {"400 to 700 nm": 13, "700 to 1350 nm": 5.7}, "mean_interband_ε2_from_800_to_2500_nm": 22}, "ground_state": {"method": "r²SCAN", "program": "dft", "energy_above_hull_meV_per_atom": 44, "magnetic_order": "none"}, "notes_on_the_results": {"notes": ["The free electrons' plasma energy is 4.32 eV (4.0 along a, 4.3 along b and 4.6 along c). The plasmon is given for light polarised along c, where the crystal conducts best. That polarisation's ε₁ first rises through zero at 1.08 eV, but with an ε₂ of 14 that is too damped to count as a plasmon. The lowest zero that is sharp, or has little loss, is the plasmon at 12.40 eV.", "Up to 8 eV, the mean ε₂ of the transitions between bands has a local peak of 26 at 1.8 eV. For light polarised along c, the ε₂ of the transitions between bands is already over 1 at 0.3 eV, the lowest energy that is looked at, so no onset is given. A clear window, in which it stays under 1 just above the plasmon, is looked for only where the plasmon lies under 5 eV.", "At 633 nm, depending on the polarisation, it reflects 55% along a, 57% along b and 51% along c, a contrast of 6 points.", "Between 0.5 and 5 eV, a small sphere of it in water absorbs with its most prominent peak at 1.04 eV, where its cross-section for each volume is 6.6 μm² per μm³ and ε is −2.1 + 14i for the polarisation that absorbs most. By 5 eV that cross-section has risen further, to 68. The sphere's plasmon needs ε₁ near −3.5 and a small ε₂.", "From 2.15 eV to 2.82 eV, ε₁ is negative for one polarisation and positive for another, and that is the widest of several such stretches. But to count as hyperbolic it has to be larger in size than ε₂ in both, and no such range is 0.05 eV wide. Within that stretch it comes nearest at 2.49 eV, where ε is −3.2 + 25i along a, −3.4 + 20i along b and 3.4 + 20i along c."]}, "run_times": {"this_property": ["r²SCAN single point with independent-particle optics (8 atoms, 432 k-points, 216-point k-mesh for the optics, 123 bands, k·p interpolation between the k-points): 1.9 min on 4 vCPUs (Intel Xeon)."]}}